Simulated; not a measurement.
{"formula": "Ag3TiS4", "space_group": "P-43m", "property": "electric field gradients and quadrupole couplings", "method": {"name": "r²SCAN+rVV10", "program": "dft", "known_error": "In our tests on 74 crystals, 83 quadrupole couplings of various elements lay typically 10% from the measured ones, and within 25% four times in five, though small ones can be far off."}, "notes": ["The gradients are for atoms at rest. Vzz is the tensor's principal value of largest size. A coupling is the size of eQVzz/h, for the isotope's tabulated quadrupole moment Q (Stone, IAEA, INDC(NDS)-0833, 2021)."], "caution": "Some of these results are doubtful; see the notes after them.", "structure": {"cell": {"a": 5.97}, "sites": [["Ag", "3c", 0, 0.5, 0.5], ["Ti", "1b", 0.5, 0.5, 0.5], ["S", "4e", 0.2781, 0.2781, 0.2781]], "relaxed_in": "r²SCAN+rVV10", "starting_structure": "a calculated one from the Alexandria database"}, "values": {"sites": {"Ag": {"Vzz_1e21_V_per_m2": -4.71, "asymmetry": 0.0}, "Ti": {"Vzz_1e21_V_per_m2": 0.0}, "S": {"Vzz_1e21_V_per_m2": -7.45, "asymmetry": 0.0, "Vzz_axis": "along ⟨111⟩ (towards a neighbouring Ti)", "isotope": "33S", "quadrupole_coupling_size_MHz": 12.5, "highest_NQR_line_MHz": 6.25}}}, "ground_state": {"method": "r²SCAN+rVV10", "program": "dft", "energy_above_hull_meV_per_atom": 116, "magnetic_order": "none"}, "notes_on_the_results": {"notes": ["Among the atoms of S, Vzz lies along 4 different directions.", "By Löwdin's projections, S's p orbital along the axis of Vzz holds 1.61 electrons, and the two across it 1.56 each on average. These counts move charge from anions to cations, so they compare only between sites with like neighbours, and to about 0.03 electron. In our tests an imbalance of under 0.2 electron followed the gradient poorly.", "At Ag, a coarser mesh of k-points may change the gradient by up to a quarter, or by 0.04 × 10²¹ V/m² where it is small."]}, "run_times": {"this_property": ["r²SCAN+rVV10 single point with electric field gradients (8 atoms, 2,048 k-points): 12 s on 16 vCPUs (AMD EPYC).", "r²SCAN+rVV10 single point with electric field gradients (8 atoms, 864 k-points): 24 s on 4 vCPUs (AMD EPYC).", "r²SCAN+rVV10 single point (8 atoms, 500 k-points): 25 s on 4 vCPUs (AMD EPYC).", "Together these used 6.5 vCPU-minutes."]}}